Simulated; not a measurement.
{"step": "Si–Si + HF → Si–F + H–Si", "site": "a vacancy of O", "place": "1.3 Å into the amorphous SiO₂ from interface 1, Si(001) under SiO₂", "stack": "SiO₂ on Si(001)", "series": ["the reactions of one O vacancy (at O238, a vacancy of O) in a stack of SiO₂ on Si(001), by the reagent", "the step Si–Si + HF → Si–F + H–Si, at the O vacancy of amorphous SiO₂ in a stack of SiO₂ on Si(001), by its depth at interface 1, Si(001) under SiO₂"], "model": "The clean cell has 258 atoms and is 12.2 × 12.2 Å in the plane. It repeats 18 Å of Si and 12 Å of amorphous SiO₂, with no vacuum. In the plane the Si has r²SCAN's lattice constant (a = 5.444 Å). The film is one small, fully bonded network of about 2.3 g/cm³, which stands in for the glass. The channel's atoms with one, two and three bonds to O number 2, 6 and 2 at interface 1, and 4, 5 and 2 at interface 2. The cell is one of 48 networks that were annealed by switching bonds under a model of springs, with six H atoms on chosen sorts of site. The learned potential PET-MAD relaxed the lowest, and r²SCAN chose among eight for a low energy, a clean gap, a small field in the channel and a usual density. The cell was aged until 47 anneals and pushes with PET-MAD proposed nothing that r²SCAN put 0.01 eV lower. r²SCAN then relaxed its atoms and its period. A real interface has many local structures, and this is only one.", "method": "Plane-wave PAW DFT in our DFT code, with waves that fade out about a cutoff of 510 eV and end at 561, the one k-point (¼, ¼, ¼) and 0.01 eV of Gaussian smearing. A model of springs sketched routes for this step, with its possible partners and the sides from which they meet. A learned potential followed those, and proposed 2 routes. The meta-GGA r²SCAN took a single point at each one's top, and relaxed the ends of each, with all atoms free in a fixed lattice. It ran a climbing-image nudged elastic band of five inner images on 1 of them. The screened hybrid HSE06 then relaxed that route's ends and band again. The values in the double range-separated hybrid HISS are single points on HSE06's structures. The values in r²SCAN+rVV10 and the GGA RPBE are single points on r²SCAN's structures. The periodic images of each stage's fitted dipole are removed by this study's own model of layered dielectrics. Every functional's start, top and end were solved with a search for lower electronic states. This is one step at one site of one model, and another mechanism can be lower. The energies have no vibrations, tunnelling or temperature.", "known_errors": "Against 10 measured activation energies of H₂'s reaction with dangling bonds and of the H's loss, with zero-point terms, HSE06 was 0.35 eV off on average (16% of their size). That missed our marks, but beat predicting no change between like cases. The others' mean misses were: HISS 0.36 eV (17%), r²SCAN 0.39 eV (18%). At the Si and Ge of a channel, its barriers counted from H₂ in the gas were on average 0.33 eV too low (21%), and its energies to free an H atom 0.48 eV too high (18%). Some of the measured barriers count from H₂ dissolved in the oxide, which could move that first error by 0.1 eV (6%) either way. Those are all in Si, SiGe, SiC or SiO₂, and no other material's, passivant's or step's energy was checked. In 162 cases drawn at random, a wider search from another seed found a top over 0.1 eV lower in r²SCAN for 11, by up to 1.05 eV (65% of its barrier). In 124 cases, VASP's r²SCAN barrier on the same structures differed by 0.01 eV on average (0.9%). A site alone was relaxed once from the clean stack's structure, with no search for lower forms. ", "conventions": "The reaction energy is the end's less the start's. Each is this route's own local minimum, with the reactants or the products side by side, and their lowest form can lie well under it. Atoms keep their numbers in the clean stack, but for added ones and the site's own H, which follow those, and z runs across the layers. Each near atom is given in one periodic image, so a bond may cross the cell's edge. An IAO charge is an atom's charge in our DFT code's intrinsic atomic orbitals.", "bonds_in_HSE06": {"broken": ["Si153–Si158", "F259–H260"], "formed": ["Si153–H260", "Si158–F259"]}, "barrier_eV": {"HSE06": 1.53, "HISS": 1.63, "r²SCAN": 1.45, "r²SCAN+rVV10": 1.47, "RPBE": 1.42}, "reverse_barrier_eV": {"HSE06": 2.97, "HISS": 3.2, "r²SCAN": 2.95, "r²SCAN+rVV10": 2.93, "RPBE": 2.79}, "reaction_energy_eV": {"HSE06": -1.43, "HISS": -1.58, "r²SCAN": -1.5, "r²SCAN+rVV10": -1.46, "RPBE": -1.37}, "eV over the neutral site alone and HF in the gas": {"start": {"HSE06": 0.17, "HISS": 0.1, "r²SCAN": -0.05, "r²SCAN+rVV10": -0.21, "RPBE": 0.62}, "top": {"HSE06": 1.7, "HISS": 1.72, "r²SCAN": 1.41, "r²SCAN+rVV10": 1.26, "RPBE": 2.04}, "end": {"HSE06": -1.27, "HISS": -1.48, "r²SCAN": -1.54, "r²SCAN+rVV10": -1.67, "RPBE": -0.74}}, "agreement_of_the_functionals": {"spread_of_the_barrier": "0.21 eV, or 14% of HSE06's barrier", "all_give_the_reaction_energy_one_sign": true}, "paths": {"HSE06": {"distance_along_it_angstrom": [0.0, 1.32, 2.73, 3.94, 5.16, 6.43, 7.48], "uncorrected_energy_eV": [0.0, 0.31, 1.53, -0.66, -1.3, -1.42, -1.43], "lengths_angstrom": {"Si153–Si158": [2.4, 2.43, 2.69, 3.22, 3.68, 3.77, 3.72], "Si153–H260": [3.59, 2.47, 1.8, 1.43, 1.43, 1.44, 1.45], "Si158–F259": [2.58, 2.52, 1.97, 1.61, 1.58, 1.58, 1.58], "F259–H260": [0.95, 0.93, 1.14, 1.9, 2.05, 2.15, 2.18]}}, "r²SCAN": {"distance_along_it_angstrom": [0.0, 1.24, 2.5, 3.8, 4.89, 6.14, 7.46], "uncorrected_energy_eV": [0.0, 0.37, 1.45, -0.73, -1.33, -1.47, -1.5], "lengths_angstrom": {"Si153–Si158": [2.4, 2.44, 2.69, 3.22, 3.64, 3.77, 3.67], "Si153–H260": [3.58, 2.5, 1.79, 1.43, 1.42, 1.44, 1.45], "Si158–F259": [2.6, 2.57, 2.03, 1.61, 1.59, 1.58, 1.59], "F259–H260": [0.95, 0.93, 1.16, 1.95, 2.06, 2.15, 2.2]}}}, "hydrogen's_vibrations_in_r²SCAN": {"moving_atoms_with_all_others_held": ["H260"], "harmonic_modes_per_cm": {"start": [652, 830, 3262], "top": ["793i", 829, 1741], "end": [844, 1131, 2349]}, "zero_point_energy_to_add_eV": {"barrier": {"H": -0.135, "D": -0.095}, "reverse_barrier": {"H": -0.109, "D": -0.077}, "reaction_energy": {"H": -0.026, "D": -0.018}}}, "rates": {"about": "Estimates as (kT/h) exp(−barrier/kT), with any zero-point term above, and with no entropy or tunnelling. They are for atoms that already lie as at that end, so the supply of a reactant isn't in them. A barrier under 0.15 eV has none, nor has a path with no top between its ends, or an end that is held or that lies over a dip. The isotope ratio is from the harmonic partition functions of the modes above. An error of 0.1 eV is a factor of 18 at 125 °C, and of 6 at 400 °C.", "forward at 125 °C": {"log10_per_second": {"HSE06": -4.7, "HISS": -6.0, "r²SCAN": -3.7, "r²SCAN+rVV10": -4.0, "RPBE": -3.3}, "spread_in_decades": 2.7, "rate_over_that_with_D_for_every_moving_H": 3.5}, "forward at 400 °C": {"log10_per_second": {"HSE06": 2.7, "HISS": 2.0, "r²SCAN": 3.3, "r²SCAN+rVV10": 3.2, "RPBE": 3.5}, "spread_in_decades": 1.5, "rate_over_that_with_D_for_every_moving_H": 2.3}, "reverse at 125 °C": {"log10_per_second": {"HSE06": -23.3, "HISS": -26.2, "r²SCAN": -23.0, "r²SCAN+rVV10": -22.8, "RPBE": -21.0}, "spread_in_decades": 5.2, "rate_over_that_with_D_for_every_moving_H": 2.6}, "reverse at 400 °C": {"log10_per_second": {"HSE06": -8.3, "HISS": -10.0, "r²SCAN": -8.1, "r²SCAN+rVV10": -8.0, "RPBE": -6.9}, "spread_in_decades": 3.1, "rate_over_that_with_D_for_every_moving_H": 1.9}}, "electrons_in_HSE06": {"gap of Si, eV": 1.13, "start": {"iao_charges": {"F259": -0.49, "H260": 0.46, "Si158": 1.38, "Si153": 1.39}}, "top": {"iao_charges": {"F259": -0.5, "H260": 0.22, "Si158": 1.6, "Si153": 1.41}}, "end": {"iao_charges": {"F259": -0.54, "H260": -0.2, "Si158": 1.89, "Si153": 1.58}}}, "ends_in_HSE06": {"start": [{"atom": "F259", "bonds_angstrom": {"H260": 0.948}}, {"atom": "H260", "bonds_angstrom": {"F259": 0.948}}, {"atom": "Si158", "bonds_angstrom": {"O225": 1.612, "O197": 1.63, "O189": 1.639, "Si153": 2.4}, "bond_angles_degrees": [97.9, 105.0, 106.0, 108.8, 109.3, 128.0]}, {"atom": "Si153", "bonds_angstrom": {"O222": 1.61, "O203": 1.619, "O216": 1.649, "Si158": 2.4}, "bond_angles_degrees": [97.5, 103.7, 106.4, 109.3, 118.5, 119.6]}], "end": [{"atom": "F259", "bonds_angstrom": {"Si158": 1.582}}, {"atom": "H260", "bonds_angstrom": {"Si153": 1.448}}, {"atom": "Si158", "bonds_angstrom": {"F259": 1.582, "O197": 1.59, "O189": 1.6, "O225": 1.6}, "bond_angles_degrees": [103.8, 105.4, 107.1, 113.0, 113.3, 114.3]}, {"atom": "Si153", "bonds_angstrom": {"H260": 1.448, "O222": 1.601, "O203": 1.608, "O216": 1.642}, "bond_angles_degrees": [101.4, 106.9, 111.2, 111.4, 112.2, 113.2]}]}, "near_atoms_in_HSE06_angstrom": {"start": {"H260": [-0.79, 1.67, 0.57], "F259": [-0.22, 0.97, 0.87], "Si158": [1.55, 0.06, -0.77], "Si153": [0.07, -1.73, -0.17], "O203": [-1.28, -1.41, 0.66], "O225": [2.52, 0.25, 0.51], "O197": [1.16, 1.52, -1.38], "O222": [1.1, -2.53, 0.78], "O189": [2.52, -0.44, -2.0], "O202": [-1.35, -0.9, -2.54], "O195": [-1.91, 1.65, -1.84], "O216": [-0.33, -2.84, -1.32], "Si156": [-2.39, -1.09, 1.77], "O243": [1.73, 1.85, 2.47], "O255": [-1.85, 2.84, 0.46], "Si126": [-1.82, 0.58, -3.08], "O245": [-1.92, -0.21, 3.04], "Si165": [2.91, 0.94, 1.9], "O201": [0.27, -1.43, 3.53], "Si129": [-0.81, -2.43, -2.83], "Si172": [-2.73, 2.7, -0.93], "Si130": [1.38, 2.28, -2.8], "O230": [-0.56, 3.05, 2.81], "Si152": [0.66, 2.29, 3.56], "Si121": [3.02, -1.76, -2.77], "O200": [3.19, -0.29, 2.92], "Si159": [-1.61, 3.73, 1.83], "Si151": [1.81, -3.78, 1.47], "O196": [3.47, -2.79, -1.6], "Si119": [1.16, -2.35, -4.15], "O221": [-1.76, -4.56, 1.37]}, "top, those over 0.1 Å from the start": {"H260": [0.0, 0.0, 0.0], "F259": [0.14, 1.05, 0.4], "Si158": [1.6, 0.28, -0.68], "Si153": [-0.02, -1.8, -0.12], "O203": [-1.35, -1.5, 0.74], "O225": [2.65, 0.21, 0.53], "O197": [1.62, 1.71, -1.42], "O189": [2.19, -0.62, -1.9], "Si156": [-2.46, -1.13, 1.84], "O243": [1.72, 1.69, 2.51], "O255": [-1.97, 2.87, 0.49], "Si165": [2.98, 0.88, 1.96], "Si130": [1.5, 2.39, -2.89], "O200": [3.28, -0.37, 2.94]}, "end, those over 0.1 Å from the start": {"H260": [0.42, -1.19, -1.19], "F259": [0.97, 0.25, 0.34], "Si158": [2.22, 0.67, -0.54], "Si153": [-0.21, -2.12, -0.28], "O225": [3.37, 0.93, 0.55], "O197": [1.81, 1.98, -1.34], "O222": [0.97, -2.8, 0.57], "O189": [2.64, -0.4, -1.65], "O202": [-1.56, -1.04, -2.57], "O195": [-1.95, 1.53, -1.77], "O216": [-0.88, -3.2, -1.32], "O243": [1.83, 1.88, 2.42], "O255": [-1.94, 2.78, 0.48], "Si165": [3.25, 1.17, 2.15], "Si129": [-1.01, -2.57, -2.84], "Si130": [1.52, 2.46, -2.86], "O230": [-0.49, 2.97, 2.73], "Si121": [3.01, -1.66, -2.6], "Si151": [1.77, -3.9, 1.41], "Si119": [1.11, -2.31, -3.97]}}, "run_times": ["r²SCAN relaxation in our DFT code (258 atoms): 66 s on 16 vCPUs (AMD EPYC).", "r²SCAN single point with a search for lower states in our DFT code, 5 runs (257 to 259 atoms): 102 to 257 s each on 16 vCPUs (AMD EPYC, AMD EPYC 9755, Intel Xeon 6975P-C).", "sketches of the reaction's routes from a model of springs: 5 s on 2 vCPUs (AMD EPYC).", "searches for saddles and their ends with a learned potential, and not DFT (259 atoms): 43 s on one shared H100.", "r²SCAN single point in our DFT code, 2 runs (259 atoms): 38 to 69 s each on 16 vCPUs (AMD EPYC, Intel Xeon 6975P-C).", "r²SCAN relaxation of a reaction's end in our DFT code, 5 runs (257 to 259 atoms): 95 to 301 s each on 16 vCPUs (AMD EPYC, AMD EPYC 9755, Intel Xeon).", "r²SCAN elastic band in our DFT code (259 atoms): 2,686 s on 16 vCPUs (Intel Xeon).", "HSE06 relaxation in our DFT code (258 atoms): 20 s on one H100.", "HSE06 single point with a search for lower states in our DFT code (258 atoms): 34 s on one H200.", "HSE06 relaxation of a reaction's end in our DFT code, 3 runs (257 to 259 atoms): 373 to 629 s each on 16 vCPUs (Intel Xeon).", "HSE06 elastic band in our DFT code (259 atoms): 2,703 s on 32 vCPUs (Intel Xeon).", "HSE06 single point with a search for lower states in our DFT code, 4 runs (257 to 259 atoms): 626 to 1,523 s each on 32 vCPUs (AMD EPYC, Intel Xeon).", "HISS single point with a search for lower states in our DFT code, 4 runs (257 to 259 atoms): 554 to 1,319 s each on 32 vCPUs (AMD EPYC, Intel Xeon).", "HISS single point with a search for lower states in our DFT code (258 atoms): 60 s on one H200.", "RPBE single point with a search for lower states in our DFT code, 5 runs (257 to 259 atoms): 65 to 229 s each on 16 vCPUs (AMD EPYC, AMD EPYC 9755, Intel Xeon).", "r²SCAN+rVV10 single point with a search for lower states in our DFT code, 5 runs (257 to 259 atoms): 100 to 190 s each on 16 vCPUs (AMD EPYC, Intel Xeon, Intel Xeon 6975P-C).", "r²SCAN displacements of hydrogen in our DFT code, 3 runs (259 atoms): 232 to 347 s each on 16 vCPUs (AMD EPYC, Intel Xeon)."]}